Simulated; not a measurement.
{"formula": "SmPdSb", "space_group": "P6_3/mmc", "property": "Bader charges", "method": {"name": "r²SCAN, with Bader's analysis of the density", "program": "our DFT code", "known_error": "In our tests on ten compounds of lanthanides with 4f in the core, our DFT code's charge on the lanthanide was 0.03 to 0.08 e higher than VASP's, and no other element's differed by more."}, "notes": ["A Bader charge is not an oxidation state: in a salt it's usually smaller, and in an alloy it also counts how the atoms share the space.", "Our own script averages the atoms' charges, and gives any maximum of the density on a bond between two like atoms of a non-metal or metalloid to those atoms.", "Electrons between the atoms, as in an electride, count as an atom's unless the density has a maximum there.", "The values leave out spin–orbit coupling.", "The remaining notes are on the crystal's structure and ground state.", "A real form can lie above another if it is made at high pressure or temperature. DFT can also misrank two forms, as r²SCAN puts rutile above anatase, and hcp Co above bcc.", "Sm is calculated as trivalent, with its 4f electrons held in the core, so their moment and levels are left out. Its PAW file is pslibrary's, regenerated with an added f projector that was set by agreement with VASP.", "The ground state's values with spin–orbit coupling are our DFT code's without it, plus the changes that VASP finds in r²SCAN, since our DFT code can't add it with our PAW files that hold 4f electrons in the core."], "structure": {"cell": {"a": 4.563, "c": 7.886}, "sites": [["Sm", "2a", 0, 0, 0], ["Pd", "2c", "1/3", "2/3", 0.25], ["Sb", "2d", "1/3", "2/3", 0.75]], "relaxed_in": "r²SCAN", "starting_structure": "a calculated one from the Materials Project"}, "values": {"mean_charges_e": {"Sm": 1.65, "Pd": -0.88, "Sb": -0.77}, "mean_basin_volumes_Å3": {"Sm": 19.3, "Pd": 23.0, "Sb": 28.8}}, "ground_state": {"method": "r²SCAN", "program": "our DFT code", "energy_above_hull_meV_per_atom": 73, "magnetic_order_without_4f_moments": "none"}, "notes_on_the_results": {"notes": ["The remaining notes are on the crystal's structure and ground state.", "The crystal lies 73 meV per atom above another structure of this formula, one built by analogy with a form of YPdSb, in space group F-43m."]}, "run_times": {"this_property": ["Our DFT code, r²SCAN single point with Bader charges (6 atoms, 847 k-points): 16 s on 4 vCPUs (AMD EPYC)."]}}